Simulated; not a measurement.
{"formula": "C14H15N3OS", "space_group": "P2_1", "property": "refractive index and optical absorption", "method": {"name": "r²SCAN+rVV10 by independent particles, moved to HSE06's gap, without excitons, local fields, phonons or spin–orbit coupling", "program": "dft", "known_error": "In our tests on three crystals of molecules or rare-gas atoms the refractive index was 6 to 9% too high, partly because their relaxed cells are denser than the measured ones."}, "notes": ["Local fields, which are strong in a molecule or a molecular ion, would lower the index most along its bonds, and can halve the birefringence, though they hardly changed a carbonate's.", "The onsets rest on HSE06's gap, which is too narrow in such crystals, and leave out excitons, which lower a real edge and so take back much of that error, or reverse it. In our two tests, that gap lay 0.3 and 0.4 eV above the measured edge of absorption.", "The remaining notes are on the crystal's structure and ground state.", "In a crystal of molecules, the gap in r²SCAN+rVV10 was typically 35 to 45% narrower than by G₀W₀ in our tests."], "values": {"refractive_index_at_long_wavelengths": 1.82, "electronic_permittivity": 3.3, "refractive_index_at_589_nm": 1.87, "refractive_index_at_589_nm_by_polarisation": {"along b": 1.66, "at 18° from a": 1.91, "at 30° from c": 2.02}, "birefringence_at_long_wavelengths": 0.305, "birefringence_at_589_nm": 0.355, "abbe_number": 20, "onset_of_direct_absorption_at_1_per_μm_eV": 3.72, "onset_above_band_gap_eV": 0.03, "onset_of_direct_absorption_at_10_per_μm_eV": 4.29, "direct_absorption_at_589_nm_per_μm": 0, "efficiency_of_an_ideal_solar_cell_0.5_μm_thick_by_direct_absorption_percent": 0.5}, "structure": {"cell": {"a": 6.243, "b": 7.314, "c": 13.79, "beta": 102.28}, "sites": [["C", "2a", 0.0276, 0, 0.2169], ["C", "2a", 0.0365, 0.8807, 0.3814], ["C", "2a", 0.032, 0.0067, 0.4687], ["C", "2a", 0.1428, 0.0539, 0.139], ["C", "2a", 0.2165, 0.1774, 0.9826], ["C", "2a", 0.2426, 0.9488, 0.6801], ["C", "2a", 0.3297, 0.5492, 0.2671], ["C", "2a", 0.3469, 0.007, 0.1244], ["C", "2a", 0.3541, 0.0285, 0.6114], ["C", "2a", 0.3551, 0.9213, 0.7765], ["C", "2a", 0.3666, 0.0332, 0.3536], ["C", "2a", 0.3649, 0.1515, 0.4449], ["C", "2a", 0.3889, 0.0779, 0.0352], ["C", "2a", 0.4252, 0.4723, 0.1951], ["H", "2a", 0.0465, 0.4382, 0.4782], ["H", "2a", 0.0673, 0.6276, 0.5587], ["H", "2a", 0.0713, 0.9115, 0.6595], ["H", "2a", 0.1291, 0.7565, 0.4076], ["H", "2a", 0.1289, 0.345, 0.6571], ["H", "2a", 0.1586, 0.5916, 0.2489], ["H", "2a", 0.2075, 0.2523, 0.9141], ["H", "2a", 0.2721, 0.8596, 0.8299], ["H", "2a", 0.282, 0.2808, 0.4202], ["H", "2a", 0.3314, 0.4512, 0.1205], ["H", "2a", 0.429, 0.1142, 0.2994], ["H", "2a", 0.4633, 0.9243, 0.1751], ["H", "2a", 0.4733, 0.9143, 0.3745], ["H", "2a", 0.4679, 0.6825, 0.5172], ["H", "2a", 0.4583, 0.5577, 0.9882], ["O", "2a", 0.1735, 0.4769, 0.8043], ["N", "2a", 0.1455, 0.9694, 0.3106], ["N", "2a", 0.253, 0.063, 0.5144], ["N", "2a", 0.4337, 0.5765, 0.3611], ["S", "2a", -0.001, 0.6819, 0.9593]], "relaxed_in": "r²SCAN+rVV10", "starting_structure": "a measured one from the Crystallography Open Database"}, "ground_state": {"method": "r²SCAN+rVV10", "program": "dft", "energy_above_hull_meV_per_atom": 205, "magnetic_order": "none"}, "notes_on_the_results": {"notes": ["Every transition is moved up by 0.79 eV, which makes the least direct gap 3.72 eV, as in HSE06. The band gap in HSE06 is 3.70 eV, and without phonons nothing is absorbed between the two.", "The transition across r²SCAN+rVV10's least direct gap, at Γ, is weak: its Kane energy 2|p|²/m is 0.22 eV, as a mean over polarisations. That is summed over the 2 transitions within about 0.03 eV of the lowest. The first transition at that point whose mean Kane energy is 1 eV or more lies 0.75 eV higher.", "Some polarisation reaches 1 per μm at 3.72 eV, and at 3.85 eV all of them do, a spread of 0.13 eV. The first polarisation lies at 27° from c and the last at 14° from a, 90° apart.", "Up to 11 eV, the mean ε₂, smoothed by 0.1 eV, has peaks of 0.68 at 3.9 eV, 6.0 at 5.1 eV, 2.7 at 6.5 eV and 3.1 at 7.2 eV."]}, "run_times": {"this_property": ["HSE06 single point with band energies (68 atoms, 16 k-points, bands at 4 k-points): 42 s on 32 vCPUs (Intel Xeon).", "r²SCAN+rVV10 single point with independent-particle optics (68 atoms, 30 k-points, 253 bands, k·p interpolation between the k-points): 2.0 min on 16 vCPUs (Intel Xeon).", "r²SCAN+rVV10 single point with independent-particle optics (68 atoms, 30 k-points, 1 k-point for the optics, 93 empty bands): 25 s on 16 vCPUs (AMD EPYC).", "Together these used 61 vCPU-minutes."]}}